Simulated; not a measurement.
{"material": "amorphous SiO₂/largely crystalline HfO₂ with an oxide layer of 75% Ba and 25% V", "family": "dipole layers between amorphous silica and largely crystalline hafnia", "design": {"dopant": "V", "codopant": "Ba", "share": 75}, "added_cations_1e14_per_cm2": {"Ba": 5.44, "V": 1.81}, "method": "Learned potentials made this structure. NEP89 quenched the two films, and PET-MAD relaxed them, and then, with every mass set to 25 u, melted the middle of the stack at 5000 K, held it at 3200 K for 4.5 ps, cooled it to 1400 K in 9 ps and then to 100 K, and relaxed it. r²SCAN at 500 eV (PAW, Γ point, dipole correction) then relaxed it for up to 12 steps, towards 0.12 eV/Å. Atoms tagged 0 stayed where the potentials put them, and those tagged 2 moved as one body. The undoped stacks' and crystalline oxides' values were calculated beforehand in the DFT code, with the same PAW files. A threshold shift is the vacuum step of a blank, which is the same stack with a layer of HfO₂, less this stack's.", "check_against_measurements": "This method missed its check: for six elements, differences between mean shifts were 0.32 V off, where 0.25 was allowed and predicting no change gives 0.44. That supports a large change's direction, and not its size. The other quantities are unchecked. No measured shift was compared for Ba. No measured shift was compared for V.", "limits": "There is no silicon channel, gate metal or fixed charge, and the layer was put at the interface by hand. The potentials have no explicit long-range electrostatics. PET-MAD's energies favour large dipoles more than r²SCAN's do, so it probably exaggerates differences between layers. The slab's free faces can set its gap. The melt's height is fixed by an assumed volume for each oxide, which the added thickness mostly repeats.", "note": "This is one small glass. Its step scatters from glass to glass by 0.6 to 1.2 V, depending on the layer, so only the mean of many is a prediction. A state's shares are as the DFT code divides it among the atoms, and another division would give other shares.", "zero_of_the_shifts": "The blank only adds HfO₂ to HfO₂, which should shift nothing, yet its vacuum step lies 0.26 ± 0.05 V from that of the stack with no layer, for an unknown cause. So the zero of these shifts is unsure by about that much, and those from the blank were mostly more negative than the measured ones.", "threshold_shift_of_all_cells_V": {"mean": -1.229, "standard_error": 0.091, "cells": 128, "mean_from_the_stack_with_no_layer": -0.965}, "r2SCAN": {"vacuum_step_hafnia_less_silica_eV": 0.259, "slab_gap_eV": 2.109, "highest_filled_state_shares": {"Si": 0.0, "O": 0.94, "Hf": 0.04, "V": 0.0, "Ba": 0.02}, "lowest_empty_state_shares": {"Si": 0.01, "O": 0.27, "Hf": 0.01, "V": 0.69, "Ba": 0.03}, "threshold_shift_V": -2.191, "largest_force_left_eV_per_angstrom": 0.111, "dopants": {"Ba": {"effective_coordination_number": 5.54, "oxygen_bond_angstrom": 2.707, "share_of_its_oxygens_on_Si": 0.42, "share_of_its_oxygens_on_Hf": 0.46}, "V": {"effective_coordination_number": 3.94, "oxygen_bond_angstrom": 1.731, "share_of_its_oxygens_on_Si": 0.12, "share_of_its_oxygens_on_Hf": 0.5}}, "Si_O_Si_bridges": 45, "oxygens_on_one_Si": 6, "O_O_bonds": 0}, "structure_from_the_learned_potentials": {"cell_angstrom": [10.5, 10.5, 30.0], "elements": "Si O O O O Si Si O O O Si O Si O O Si Si O Si Si O O O O O O O Si O O Si O O O O O O O Si O Si Si O O Si O Si O O O O Si O O O O Si O O O Si O O Si O O Si O O Si Si Si O Hf Hf O O O O O O O O Hf O Hf O O O O O Hf O Hf O Hf O O O O O Hf Hf O O Hf Hf O O O O O Hf Hf O O O O Hf Hf O O O O Hf Hf O O O O Hf Hf O O Hf Hf O Hf Hf O O O Hf O V O O O Ba O Ba O O Ba Ba O O Ba O Ba O O V", "tags": "0000010110110111001010101011001011000011011001010110110111100001101001002212221211111122212121211221211122121112221111221221121112222221122122111111111111111111111", "positions_angstrom": [[2.89, 8.423, 5.889], [7.888, 6.806, 6.238], [8.286, 2.009, 7.216], [9.665, 8.575, 5.741], [4.387, 8.602, 5.314], [8.352, 9.135, 16.228], [6.776, 9.222, 8.771], [4.171, 3.524, 9.854], [0.176, 4.866, 12.686], [8.072, 8.752, 7.907], [9.205, 0.385, 12.391], [9.957, 3.533, 9.864], [1.938, 3.24, 6.956], [7.228, 0.046, 9.628], [9.021, 6.778, 13.022], [9.406, 5.078, 9.902], [1.843, 8.073, 8.43], [3.144, 2.26, 6.477], [8.257, 8.189, 13.098], [1.388, 6.0, 6.431], [6.028, 2.108, 10.664], [4.971, 0.527, 5.724], [2.158, 8.277, 9.983], [1.742, 9.541, 5.532], [8.417, 5.038, 11.207], [8.966, 5.626, 8.426], [0.139, 6.05, 10.348], [8.991, 5.146, 12.784], [0.643, 9.047, 7.889], [0.4, 2.81, 6.652], [0.124, 2.079, 10.077], [2.182, 4.626, 6.194], [2.168, 9.561, 12.398], [8.348, 4.307, 13.946], [7.006, 9.18, 5.479], [5.868, 2.868, 6.168], [1.496, 6.551, 7.963], [10.315, 5.756, 6.134], [2.593, 8.288, 11.557], [6.237, 8.196, 9.929], [8.16, 8.385, 6.313], [6.616, 0.665, 11.004], [7.663, 0.898, 12.214], [10.125, 0.452, 6.262], [8.85, 5.644, 6.802], [1.714, 2.251, 10.59], [0.329, 9.528, 6.352], [4.185, 7.887, 11.632], [4.987, 1.571, 8.228], [8.505, 8.648, 14.619], [1.769, 7.0, 12.236], [9.874, 1.693, 7.233], [10.081, 1.118, 11.234], [5.464, 10.15, 11.528], [2.157, 7.042, 5.454], [6.724, 8.078, 12.562], [5.643, 8.523, 11.422], [2.29, 4.721, 11.055], [9.119, 9.255, 12.186], [5.635, 9.435, 7.644], [4.702, 1.822, 6.635], [6.578, 3.609, 8.53], [3.113, 8.473, 7.506], [1.094, 5.675, 11.599], [9.854, 0.819, 13.757], [1.97, 3.516, 8.541], [2.582, 3.54, 10.007], [10.328, 1.296, 8.718], [8.047, 4.34, 6.338], [5.454, 2.717, 9.298], [7.188, 3.207, 7.06], [5.518, 9.542, 6.031], [3.489, 2.134, 22.858], [10.488, 0.664, 24.251], [1.546, 7.702, 19.094], [6.985, 2.134, 22.863], [5.234, 4.621, 24.628], [5.24, 7.063, 24.679], [1.658, 9.696, 17.667], [5.241, 9.871, 24.624], [3.52, 0.95, 18.922], [6.946, 8.861, 19.08], [8.778, 3.03, 17.22], [3.513, 10.09, 20.526], [5.243, 0.746, 20.69], [10.5, 4.985, 20.517], [10.486, 4.662, 22.671], [10.483, 7.385, 22.866], [10.494, 9.913, 22.667], [8.78, 0.857, 20.811], [1.741, 9.868, 24.622], [5.394, 7.587, 19.303], [3.486, 4.663, 22.673], [3.483, 4.715, 20.608], [10.487, 2.137, 22.865], [6.998, 4.93, 20.552], [1.737, 8.746, 20.954], [3.487, 7.383, 22.868], [8.735, 4.622, 24.627], [10.358, 8.8, 19.14], [6.991, 7.381, 22.86], [1.791, 2.189, 19.282], [8.692, 7.55, 19.249], [1.953, 6.812, 17.217], [1.741, 1.81, 24.675], [3.49, 0.664, 24.25], [5.283, 2.224, 19.106], [8.733, 7.066, 24.686], [3.398, 8.067, 15.266], [7.086, 1.118, 18.978], [8.747, 3.576, 20.894], [3.493, 9.908, 22.668], [6.987, 5.915, 24.255], [8.735, 3.252, 23.153], [5.23, 3.507, 21.022], [9.661, 10.21, 16.406], [3.565, 8.568, 19.053], [10.372, 6.303, 18.878], [6.986, 0.666, 24.254], [8.736, 8.501, 23.151], [1.749, 0.776, 20.743], [1.734, 4.618, 24.627], [8.741, 9.874, 24.619], [3.577, 5.306, 15.545], [8.737, 2.35, 19.131], [1.736, 8.499, 23.151], [1.475, 2.012, 17.171], [0.164, 3.598, 19.092], [10.44, 1.031, 18.891], [5.235, 1.815, 24.681], [5.236, 3.254, 23.153], [5.24, 8.5, 23.152], [1.731, 7.06, 24.681], [6.988, 9.911, 22.67], [10.482, 5.914, 24.256], [7.045, 10.267, 20.56], [1.758, 3.516, 21.045], [1.738, 3.252, 23.151], [3.484, 5.913, 24.258], [8.689, 8.789, 21.009], [8.735, 1.814, 24.68], [6.988, 4.659, 22.672], [10.437, 10.223, 20.566], [5.406, 2.27, 17.11], [3.472, 6.758, 16.327], [5.066, 6.011, 20.496], [6.989, 9.958, 16.232], [6.88, 3.65, 19.052], [0.304, 4.553, 16.779], [5.228, 8.736, 21.039], [0.892, 8.424, 14.512], [3.448, 3.547, 18.999], [8.744, 6.084, 20.78], [6.369, 4.728, 16.773], [4.429, 10.282, 16.706], [8.643, 7.834, 17.121], [1.648, 0.221, 15.362], [1.775, 1.468, 13.207], [7.033, 6.285, 18.938], [7.836, 1.772, 15.328], [4.877, 6.912, 17.374], [1.946, 6.046, 20.281], [0.825, 0.38, 16.875]]}, "structure_after_r2SCAN": {"cell_angstrom": [10.5, 10.5, 30.0], "elements": "Si O O O O Si Si O O O Si O Si O O Si Si O Si Si O O O O O O O Si O O Si O O O O O O O Si O Si Si O O Si O Si O O O O Si O O O O Si O O O Si O O Si O O Si O O Si Si Si O Hf Hf O O O O O O O O Hf O Hf O O O O O Hf O Hf O Hf O O O O O Hf Hf O O Hf Hf O O O O O Hf Hf O O O O Hf Hf O O O O Hf Hf O O O O Hf Hf O O Hf Hf O Hf Hf O O O Hf O V O O O Ba O Ba O O Ba Ba O O Ba O Ba O O V", "tags": "0000010110110111001010101011001011000011011001010110110111100001101001002212221211111122212121211221211122121112221111221221121112222221122122111111111111111111111", "positions_angstrom": [[2.89, 8.423, 5.889], [7.888, 6.806, 6.238], [8.286, 2.009, 7.216], [9.665, 8.575, 5.741], [4.387, 8.602, 5.314], [8.315, 9.11, 16.144], [6.776, 9.222, 8.771], [4.165, 3.528, 9.842], [0.147, 4.837, 12.646], [8.072, 8.752, 7.907], [9.184, 0.365, 12.368], [9.972, 3.532, 9.841], [1.938, 3.24, 6.956], [7.217, 0.052, 9.612], [9.026, 6.766, 12.945], [9.414, 5.071, 9.892], [1.843, 8.073, 8.43], [3.144, 2.26, 6.477], [8.252, 8.172, 13.026], [1.388, 6.0, 6.431], [6.001, 2.094, 10.665], [4.971, 0.527, 5.724], [2.147, 8.258, 9.98], [1.742, 9.541, 5.532], [8.395, 5.02, 11.162], [8.966, 5.626, 8.426], [0.135, 6.052, 10.336], [8.966, 5.135, 12.738], [0.643, 9.047, 7.889], [0.4, 2.81, 6.652], [0.124, 2.075, 10.08], [2.182, 4.626, 6.194], [2.145, 9.56, 12.38], [8.302, 4.312, 13.892], [7.006, 9.18, 5.479], [5.868, 2.868, 6.168], [1.496, 6.551, 7.963], [10.315, 5.756, 6.134], [2.571, 8.277, 11.566], [6.228, 8.189, 9.906], [8.16, 8.385, 6.313], [6.606, 0.653, 10.998], [7.649, 0.907, 12.198], [10.125, 0.452, 6.262], [8.85, 5.644, 6.802], [1.712, 2.241, 10.577], [0.329, 9.528, 6.352], [4.165, 7.871, 11.606], [4.987, 1.571, 8.228], [8.504, 8.647, 14.528], [1.755, 6.985, 12.241], [9.874, 1.693, 7.233], [10.06, 1.124, 11.224], [5.466, 10.127, 11.517], [2.157, 7.042, 5.454], [6.71, 8.025, 12.52], [5.625, 8.495, 11.403], [2.278, 4.727, 11.035], [9.071, 9.249, 12.086], [5.635, 9.435, 7.644], [4.702, 1.822, 6.635], [6.578, 3.609, 8.53], [3.113, 8.473, 7.506], [1.081, 5.672, 11.594], [9.828, 0.782, 13.735], [1.97, 3.516, 8.541], [2.574, 3.535, 10.009], [10.328, 1.296, 8.718], [8.047, 4.34, 6.338], [5.448, 2.72, 9.301], [7.188, 3.207, 7.06], [5.518, 9.542, 6.031], [3.498, 2.174, 22.708], [10.497, 0.704, 24.101], [1.56, 7.718, 18.955], [6.993, 2.173, 22.712], [5.242, 4.661, 24.477], [5.248, 7.102, 24.528], [1.654, 9.75, 17.589], [5.249, 9.91, 24.474], [3.528, 0.981, 18.771], [6.972, 8.88, 18.937], [8.791, 3.052, 17.081], [3.52, 10.123, 20.378], [5.254, 0.78, 20.523], [10.514, 5.001, 20.377], [10.494, 4.701, 22.52], [10.492, 7.425, 22.715], [10.503, 9.952, 22.516], [8.802, 0.888, 20.646], [1.75, 9.908, 24.471], [5.408, 7.623, 19.159], [3.495, 4.702, 22.522], [3.501, 4.743, 20.463], [10.495, 2.176, 22.714], [6.997, 4.952, 20.405], [1.74, 8.776, 20.787], [3.496, 7.422, 22.718], [8.743, 4.661, 24.476], [10.36, 8.803, 18.987], [7.0, 7.421, 22.709], [1.817, 2.23, 19.145], [8.704, 7.556, 19.128], [1.966, 6.859, 17.029], [1.75, 1.849, 24.524], [3.498, 0.703, 24.099], [5.3, 2.246, 18.949], [8.742, 7.105, 24.535], [3.424, 8.056, 15.069], [7.105, 1.136, 18.822], [8.752, 3.606, 20.748], [3.502, 9.947, 22.517], [6.996, 5.955, 24.104], [8.744, 3.291, 23.003], [5.242, 3.538, 20.86], [9.605, 10.196, 16.346], [3.575, 8.6, 18.904], [10.391, 6.304, 18.727], [6.995, 0.706, 24.103], [8.745, 8.541, 23.0], [1.748, 0.806, 20.583], [1.743, 4.657, 24.476], [8.75, 9.914, 24.468], [3.661, 5.306, 15.42], [8.742, 2.374, 19.008], [1.745, 8.538, 23.0], [1.456, 2.051, 17.029], [0.166, 3.603, 18.959], [10.448, 1.027, 18.706], [5.243, 1.854, 24.53], [5.245, 3.293, 23.002], [5.249, 8.539, 23.001], [1.739, 7.1, 24.53], [6.996, 9.951, 22.519], [10.491, 5.953, 24.106], [7.056, 10.291, 20.412], [1.773, 3.546, 20.887], [1.746, 3.291, 23.0], [3.493, 5.953, 24.107], [8.705, 8.821, 20.86], [8.744, 1.854, 24.53], [6.997, 4.699, 22.521], [10.448, 10.231, 20.418], [5.42, 2.282, 16.947], [3.508, 6.773, 16.16], [5.066, 6.041, 20.332], [6.932, 9.896, 16.125], [6.896, 3.674, 18.897], [0.293, 4.573, 16.671], [5.244, 8.775, 20.881], [0.866, 8.399, 14.593], [3.461, 3.579, 18.842], [8.757, 6.104, 20.636], [6.406, 4.796, 16.623], [4.351, 10.278, 16.573], [8.628, 7.78, 16.983], [1.584, 0.205, 15.291], [1.741, 1.455, 13.222], [7.034, 6.306, 18.803], [7.74, 1.722, 15.321], [4.891, 6.979, 17.214], [1.967, 6.067, 20.12], [0.763, 0.414, 16.834]]}, "run_times": ["melt and quench of 2 cells with the learned potential PET-MAD, 64 runs (163 atoms): 2,195 to 5,053 s each on 4 vCPUs (AMD EPYC, Intel Xeon).", "r²SCAN relaxation, 128 runs (163 atoms): 127 to 901 s each on 16 vCPUs (AMD EPYC, Intel Xeon).", "HSE06 single point, 4 runs (163 atoms): 440 to 866 s each on 16 vCPUs (AMD EPYC, Intel Xeon)."]}